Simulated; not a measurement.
{"formula": "ZrTi2Pd3", "space_group": "P4/mmm", "property": "plasma frequency and Fermi velocity", "method": {"name": "r²SCAN", "program": "The DFT code and BoltzTraP2 26.3.1", "known_error": "In our tests on 28 metals, its plasma frequencies missed the measured ones by 13% in the median and were mostly too high, most of all in the magnets Fe and FeSn, at 1.7 and 2.6 times the measured."}, "notes": ["BoltzTraP2 interpolated the bands from 1309 irreducible k-points. The sums over the Fermi surface are at 300 K, without spin–orbit coupling. The plasma frequency is Drude's, unscreened. All electrons are taken to have one mean free path λ, which isn't calculated. Correlations that make electrons heavier are left out.", "These are the figures of the magnetic order that is given, and can change much with that order.", "The remaining notes are on the crystal's structure and ground state.", "r²SCAN can give a metal moments that are too large, or that the real one lacks, and can choose the wrong order."], "structure": {"cell": {"a": 2.904, "c": 11.606}, "sites": [["Zr", "1a", 0, 0, 0], ["Ti", "2g", 0, 0, 0.3385], ["Pd", "1d", 0.5, 0.5, 0.5], ["Pd", "2h", 0.5, 0.5, 0.182]], "relaxed_in": "r²SCAN", "starting_structure": "a calculated one from the Alexandria database"}, "values": {"plasma_frequency_eV": 4.73, "rms_fermi_velocity_1e5_m_per_s": 4.17, "resistivity_times_mean_free_path_1e-16_ohm_m2": 9.65, "lowest_plasma_frequency_eV": 4.6, "highest_plasma_frequency_eV": 4.98, "resistivity_times_mean_free_path_along_best_axis_1e-16_ohm_m2": 9.64, "resistivity_times_mean_free_path_along_worst_axis_1e-16_ohm_m2": 9.68}, "ground_state": {"method": "r²SCAN", "program": "dft", "energy_above_hull_meV_per_atom": 84, "magnetic_order": "antiferromagnetic"}, "notes_on_the_results": {"notes": ["The plasma frequency is 4.60 eV in the ab plane and 4.98 along c, with a root mean square of 4.73. On their own k-mesh, these sums have 0.80 states per eV and atom at the Fermi level.", "The resistivity times λ is 9.64 × 10⁻¹⁶ Ω m² in the ab plane and 9.68 along c, with a harmonic mean of 9.65."]}, "run_times": {"this_property": ["r²SCAN single point with band energies (6 atoms, 864 k-points, bands at 84 k-points, spin-polarised): 44 s on 4 vCPUs (Intel Xeon).", "r²SCAN single point with band energies, 7 runs (6 atoms, 864 k-points, spin-polarised): from 16 s (bands at 320 k-points) to 66 s (bands at 507 k-points) on 16 vCPUs, summing to 3.1 min.", "BoltzTraP2, band interpolation and Boltzmann transport, 4 runs (6 atoms, 16 bands): from 8 s (84 irreducible k-points) to 33 s (1,309 irreducible k-points) on 4 vCPUs (Intel Xeon), summing to 61 s.", "Together these used 57 vCPU-minutes."]}}